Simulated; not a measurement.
{"material": "amorphous As₂₉Sb₁₀In₉Se₅₂", "family": "selector and phase-change alloys", "design": {"base": "Se", "second": "Sb", "second_percent": 10, "third": "As", "third_percent": 29, "fourth": "In", "fourth_percent": 9}, "nominal_atomic_percent": {"As": 29.0, "In": 9.0, "Sb": 10.0, "Se": 52.0}, "method": "A learned potential (a NEP) cooled 6 melts of about 100 atoms (starting temperature 1200 K) at 0.7 K/ps, under 0.3 GPa, and another, PET-MAD, annealed them. r²SCAN+rVV10 then relaxed each glass's atoms and volume at 0 K. The melts were cooled under a load, which was chosen to bring six trial glasses near their measured densities. So fast a quench leaves more disorder than a real glass has, and the composition may really crystallise or unmix. VASP then calculated the cells in r²SCAN+rVV10 at one k-point, without spin. A cell counts as relaxed if no force is over 0.15 eV/Å. A learned potential proposes how the ions follow a strain or a field, and directions in which it slides are pinned. That can leave one cell's modulus a fifth too high. The moduli are Voigt's averages, an upper bound. Neighbours are counted within 0.4 Å of the sum of their covalent radii but not across four-membered rings, and their means are over the atoms. The mean bond length averages each kind of bond's median. The formation energy is from the elements' crystals and molecules, whose runs had their own cutoff and k-meshes, with no correction. The electrons' responses are plain r²SCAN's. The spectrum is of independent electrons on a finer mesh, with the empty bands raised by HSE06's shift. Tauc's line is fitted where α is 100,000 to 400,000 per cm. The index is at 1550 nm, from that spectrum alone. The index leaves out the defects' absorption, below the Tauc gap or under 0.25 eV in r²SCAN. A nearly gapless cell's index can be a fifth from the others'.", "check_against_measurements": {"summary": "Against measurements on chalcogenide films and glasses, this method's mean error, and its root-mean-square error in a change, were: density 3% low and 4% (32 cases, and 1 with no value); Young's modulus 14% low and 20% (32 cases); index 7% high and 11% (18 cases); dielectric constant κ 4% high and 24% (8 cases, and 2 with no value); Tauc gap 22% low and 29% (27 cases). Over amorphous materials of all sorts, they were 1% high and 2% for 50 bond lengths, and 1% high and 13% for 53 coordination numbers. Between like materials the Tauc gap did no better than predicting no change. There were too few cases to judge dielectric constant κ. No formation energy or thermal conductivity was compared.", "properties": {"density": {"bar": "met", "least_change_taken_as_resolved": "10%"}, "Young's modulus": {"bar": "missed, with an error in a change of 20%, against a bar of 13% and 44% for predicting no change", "least_change_taken_as_resolved": "22%"}, "refractive index": {"bar": "missed, with an error in a change of 11%, against a bar of 3.5% and 22% for predicting no change", "least_change_taken_as_resolved": "13%"}, "mean bond length": {"bar": "missed, with an error in a change of 2.7% among films, against a bar of 2% and 22% for predicting no change", "least_change_taken_as_resolved": "4%"}, "mean coordination number": {"bar": "missed, with an error in a change of 13% (15% among films), against a bar of 10% and 69% for predicting no change", "least_change_taken_as_resolved": "17%"}}, "failed": {"Tauc gap, between like materials": "an error in a change of 29%, against a bar of 9% and 24% for predicting no change"}}, "remarks": ["Tauc's line is fitted to the cells' mean r²SCAN spectrum of independent electrons, raised by that much, where α is 100,000 to 400,000 cm⁻¹."], "density_g_per_cm3": {"mean": 4.909, "standard_error": 0.034, "cells": 6}, "youngs_modulus_gpa": {"mean": 20.485, "standard_error": 0.762, "cells": 6}, "refractive_index": {"mean": 3.14, "standard_error": 0.024, "cells": 4}, "static_dielectric_constant": {"mean": 17.688, "standard_error": 0.878, "cells": 3}, "tauc_gap_ev": {"mean": 1.272, "standard_error": 0.026, "cells": 4}, "mean_coordination": {"mean": 2.813, "standard_error": 0.027, "cells": 6}, "mean_bond_length_angstrom": {"mean": 2.57, "standard_error": 0.006, "cells": 6}, "formation_energy_ev_per_atom": {"mean": -0.163, "standard_error": 0.002, "cells": 6}, "reuss_lower_bound_on_youngs_modulus_gpa": 17.958, "neighbours": {"As": {"As": {"number": 1.218, "median_distance_angstrom": 2.51}, "In": {"number": 0.023, "median_distance_angstrom": 2.73}, "Sb": {"number": 0.08, "median_distance_angstrom": 2.729}, "Se": {"number": 1.695, "median_distance_angstrom": 2.424}}, "In": {"As": {"number": 0.074, "median_distance_angstrom": 2.73}, "Se": {"number": 4.648, "median_distance_angstrom": 2.698}}, "Sb": {"As": {"number": 0.233, "median_distance_angstrom": 2.729}, "Sb": {"number": 0.067, "median_distance_angstrom": 2.982}, "Se": {"number": 2.85, "median_distance_angstrom": 2.65}}, "Se": {"As": {"number": 0.946, "median_distance_angstrom": 2.424}, "In": {"number": 0.804, "median_distance_angstrom": 2.698}, "Sb": {"number": 0.548, "median_distance_angstrom": 2.65}}}, "spectrum": {"note": "Near and below the gap it includes the defect states that so fast a quench leaves.", "photon_energy_ev": [0.3, 0.8, 1.3, 1.8, 2.3, 2.8, 3.3, 3.8, 4.3], "epsilon_2": [0.0, 0.49, 0.715, 2.852, 6.044, 8.907, 10.712, 11.451, 11.451]}, "notes_on_the_results": {"remarks": ["Cell 1 gave no response to a field. Its ε∞ was very uneven or far too large, as a level in the gap can make it, and is left out.", "HSE06's highest filled and lowest empty levels at Γ, which may be a defect's, lie 0.71, 1.13, 1.30, 1.28 eV apart in the cells. It puts the six levels on each side of the gap 0.41 eV further apart, on average, than r²SCAN does.", "The cells' own indices are 3.087, 3.160, 3.195, 3.116, and those cells' mean density is 4.905 g/cm³."]}, "run_times": ["melt and quench on a learned NEP in LAMMPS, and an anneal on PET-MAD-S 1.6, 6 runs (100 atoms): 881 to 911 s each on 4 vCPUs (AMD EPYC).", "r²SCAN+rVV10 relaxation in VASP, 6 runs (100 atoms): 358 to 1,137 s each on 16 vCPUs (AMD EPYC, Intel Xeon).", "r²SCAN response to a field in VASP, 4 runs (100 atoms): 1,988 to 4,661 s each on 16 vCPUs (AMD EPYC).", "r²SCAN+rVV10 force constants in VASP, with no result: 316 s on 16 vCPUs (AMD EPYC).", "r²SCAN+rVV10 elastic constants in VASP, 6 runs (100 atoms): 703 to 1,018 s each on 16 vCPUs (AMD EPYC, Intel Xeon).", "HSE06 levels in VASP, 4 runs (100 atoms): 167 to 285 s each on 16 vCPUs (AMD EPYC, Intel Xeon).", "r²SCAN optical spectrum in VASP, 4 runs (100 atoms): 319 to 859 s each on 16 vCPUs (AMD EPYC, Intel Xeon).", "r²SCAN+rVV10 force constants in VASP, 3 runs (100 atoms): 540 to 1,386 s each on 16 vCPUs (AMD EPYC, Intel Xeon)."]}